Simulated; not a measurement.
{"formula": "SrCa2O3", "space_group": "P-3m1", "property": "point defect", "of": {"defect": "interstitial Ca"}, "method": {"name": "HSE06 supercell at one k-point, with the atoms held where r²SCAN left them after a search in PBEsol, and corrected for its size", "program": "VASP 6.6.1, with our DFT code for the band gap and the permittivities, and pydefect 0.10.1 for the correction"}, "notes": ["Charges from +2 to 0 were calculated, in a supercell of 54 atoms whose images lie 10.4 Å apart. There, at one mean-value k-point, away from Γ, VASP relaxed seven defect structures with PBEsol, and then, with r²SCAN, the best at each charge that the defect held. A relaxation stops, often at its first step in the second functional, once it is predicted to gain under 4 meV more in the first or 8 meV in the second, and that gain is counted. One that runs out of steps may have up to 50 meV left. The size correction (after Kumagai and Oba) uses a static permittivity of 15.2 to 15.3 by axis.", "Only its likeliest places were calculated, so a lower one may have been missed. Only the nearest neighbours are listed, so longer bonds may be left out.", "The remaining notes are on the crystal's structure and ground state.", "The gap in r²SCAN is typically 20 to 30% too narrow, by our tests."], "caution": "Some of these results are doubtful; see the notes after them.", "values": {"host_band_gap_eV": 5.0, "stable_charges": [2, 1, 0], "further_charges_may_be_stable": true, "transition_levels": [{"charges": "+2/+1", "above_valence_band_eV": null, "below_conduction_band_eV": null}, {"charges": "+1/0", "above_valence_band_eV": null, "below_conduction_band_eV": null}]}, "structure": {"cell": {"a": 3.474, "c": 8.536}, "sites": [["Sr", "1a", 0, 0, 0], ["Ca", "2d", "1/3", "2/3", 0.3401], ["O", "1b", 0, 0, 0.5], ["O", "2d", "1/3", "2/3", 0.8198]], "relaxed_in": "r²SCAN", "starting_structure": "a calculated one from the Open Quantum Materials Database"}, "ground_state": {"method": "r²SCAN", "program": "our DFT code", "energy_above_hull_meV_per_atom": 25, "magnetic_order": "none"}, "notes_on_the_results": {"notes": ["VASP then ran HSE06 on two of the defect's structures and on the perfect cell, with the atoms held. Those are the states that were stable in r²SCAN or might become so, and the hybrid hasn't tested any other charge. The valence-band top is the perfect cell's highest level, moved by r²SCAN's step from its k-point to the true top, and the gap of 5.0 eV is HSE06's by our DFT code.", "A carrier is widely spread in the hybrid. In so small a cell its exchange with itself and the size correction then make its level too deep, so that isn't settled.", "As the Fermi level rises through the gap, the defect's charge goes from +2 to +1, then 0. (+2/+1) isn't settled, and came out 4.62 eV above the valence-band top and 0.38 eV below the conduction-band bottom. (+1/0) isn't settled: at a charge of 0, a further electron may well be held like the one before it, but this method can't show by how much. It isn't known whether the defect can turn negative.", "Counting from the valence-band top, the study from r²SCAN's energies, in the same gap, has (+2/+1) not settled; (+1/0) not settled. Not all of that study's levels are settled.", "At a charge of +2, it has 4 O at 2.13 Å and 3 Ca at 2.56 Å. At a charge of +1, with one unpaired electron, it has 4 O at 2.13 Å and 3 Ca at 2.57 Å.", "At a charge of +1 a carrier has a wide orbital, which in so small a cell gains up to 0.16 eV too much by exchange with itself, so it may be bound that much less. At a charge of +1 the structure wasn't relaxed in the hybrid, and may spread the electron too far in so polar a crystal, so its level may be deeper.", "HSE06 often makes so wide a gap too narrow, by a few tenths of an eV or, in the widest, by over 2 eV, so levels may lie further from one edge or both than is given, and one just inside the true gap may be missed."], "on_the_method": {"known_error": "This sort of defect wasn't checked systematically, but donors' levels deeper than 0.1 eV were 0.3 eV from measured ones on average, and anion vacancies' 0.5 eV."}}, "run_times": {"this_property": ["Our DFT code, r²SCAN single point (6 atoms, 144 k-points): 4 s on 4 vCPUs (AMD EPYC).", "Our DFT code, HSE06 single point with band energies (6 atoms, 81 k-points, bands at 1 k-point): 15 s on 16 vCPUs (AMD EPYC).", "Our DFT code, r²SCAN single point with band energies (6 atoms, 243 k-points, bands at 4 k-points): 5 s on 4 vCPUs (AMD EPYC).", "Our DFT code, r²SCAN DFPT Γ-point phonons, permittivity and Born charges with their ground state (6 atoms, 144 k-points, further k-points of its own for the field's response): 31 s on 4 vCPUs (AMD EPYC).", "pydefect, finite-size charge corrections, 16 runs: 2 to 3 s each on 4 vCPUs (AMD EPYC), summing to 34 s.", "Its runs, timed or not, include those on the perfect crystal, and the semilocal search for the defect's structures."]}}